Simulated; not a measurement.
{"molecule": "Hf(tBu)Cl3", "what": "The cross section and rate for the ionisation of (tert-butyl)trichlorohafnium by electrons, with its polarisability, in the gas", "formula": "C4H9Cl3Hf", "ligands": {"tBu": "tert-butyl"}, "about": "Each species is calculated as one molecule in vacuum, in its lowest form found. Molecules are chosen to fill series, and some have never been made.", "series": ["The ions of M(tBu)Cl3, in the gas", "The ions of HfCl3X, in the gas"], "method": {"structure": "The lowest form found of the neutral, a singlet, from starts that the learned potential OrbMol-v2 proposed. It was relaxed in ωB97X-D3(BJ), in PySCF.", "cross_section": "The binary-encounter-Bethe (BEB) model of Kim and Rudd (Phys. Rev. A 50, 3954), a formula with no fitted constant, on the binding and kinetic energies of Hartree–Fock orbitals from PySCF 2.15.1. Those are in def2-TZVP. The level with the largest share (100%) of the orbital that ωB97X-D3(BJ)'s ion lacks is moved to ωB97M-V's vertical ionisation energy, as is any that lies above that, and the others keep Hartree–Fock's energies, which are often too deep. The rates depend strongly on those levels, so they're rougher than the peak. It's the total over all the ions that a collision gives, but leaves out excitation followed by autoionisation. Orbitals of like energies are listed together. Atoms beyond Ne have that basis uncontracted, and SBKJC core potentials, after Huo and Kim (Chem. Phys. Lett. 319, 576). Ionisation from those cores is left out.", "on_G₀W₀'s_levels": "The same sum, on ωB97X-D3(BJ)'s orbitals in that basis, with their binding energies from PySCF's G₀W₀ (density-fitted, by analytic continuation), and with no level moved. Each estimates a band of the photoelectron spectrum, without spin–orbit coupling, though beyond about 20 eV a real band often breaks up into satellites. Levels that DFT puts deeper than 40 eV only keep DFT's energies, and are marked so. A level's make-up is Löwdin's, in the free atoms' orbitals.", "dipole_and_polarisability": "ωB97M-V without its VV10 term, in PySCF, with all electrons in x2c-TZVPPall and diffuse functions. The polarisability is the electronic part alone, from the dipole in small static fields."}, "checks_against_measurements": ["On 1 measured peak cross section of a transition metal's compound, BEB on Hartree–Fock's levels is off by 0.30 Å² (2.0%), but that is too few to judge. BEB on G₀W₀'s levels is off by 9.7%.", "The rates, and the cross sections away from the peak, aren't checked.", "On 23 measured first photoelectron bands of transition metals' compounds (mostly closed shells), G₀W₀ is off by a mean of 0.25 eV (2.6%) and at most 0.7 eV, which passes the limit of 5% that was set beforehand. Their deeper levels aren't checked.", "On 16 measured polarisabilities (of hydrides, halides, three metallocenes and OsO4), ωB97M-V is off by a mean of 0.31 Å³ (3.6%), which passes the limit of 6% that was set beforehand, as do its trends. It had no case like this one, so this counts as unchecked."], "vertical_ionisation_energy_eV": {"ωB97M-V": 9.0, "PBE0-D3(BJ)": 8.84, "r²SCAN-D4": 8.7, "B2GP-PLYP-D3(BJ)": 8.96}, "Hartree–Fock_orbitals_[binding_eV,kinetic_eV,electrons]": [[10.1, 35.0, 2, "moved to the ionisation energy"], [12.6, 23.6, 2], [12.9, 24.5, 4], [13.2, 32.6, 4], [13.4, 22.1, 6], [14.1, 25.9, 4], [14.4, 28.1, 2], [15.0, 25.5, 6], [16.6, 25.5, 4], [17.2, 23.3, 2], [20.5, 35.3, 2], [25.7, 34.5, 4], [29.3, 16.1, 4], [29.4, 26.2, 2], [29.8, 23.2, 2], [46.6, 43.0, 6], [83.2, 33.1, 2], [305.6, 435.9, 8]], "BEB_cross_section_Å²": {"10 eV": 0.161, "12 eV": 0.49, "15 eV": 2.24, "20 eV": 7.73, "30 eV": 15.3, "50 eV": 21.6, "70 eV": 22.9, "100 eV": 22.2, "200 eV": 17.5, "500 eV": 10.2, "1000 eV": 6.14}, "its_peak": {"eV": 74, "Å²": 22.9}, "BEB_rate_coefficient_for_Maxwellian_electrons_m³_per_s": {"kT = 2 eV": {"value": 4e-16, "with_the_methods'_highest_and_lowest_ionisation_energies": [4e-16, 4.5e-16]}, "kT = 3 eV": {"value": 3.6e-15, "with_the_methods'_highest_and_lowest_ionisation_energies": [3.6e-15, 3.8e-15]}, "kT = 5 eV": {"value": 2.7e-14, "with_the_methods'_highest_and_lowest_ionisation_energies": [2.7e-14, 2.7e-14]}, "kT = 10 eV": {"value": 1.5e-13, "with_the_methods'_highest_and_lowest_ionisation_energies": [1.5e-13, 1.5e-13]}}, "on_G₀W₀'s_levels": {"G₀W₀_levels_[binding_eV,kinetic_eV,electrons,make-up]": [[9.2, 35.7, 2, "54% C 2p"], [12.0, 25.0, 6, "85% Cl 3p"], [12.2, 32.6, 4, "63% C 2p"], [12.5, 22.5, 6, "87% Cl 3p"], [13.1, 26.2, 4, "79% Cl 3p"], [13.5, 28.8, 2, "56% C 2p, 41% H 1s"], [13.7, 24.1, 2, "82% Cl 3p"], [14.1, 26.6, 4, "58% C 2p, 34% H 1s"], [15.4, 26.0, 4, "66% C 2p, 27% H 1s"], [15.8, 23.5, 2, "67% C 2p, 24% H 1s"], [18.2, 36.2, 2, "39% C 2p, 30% C 2s"], [22.6, 35.4, 4, "48% C 2s, 33% H 1s"], [24.6, 16.1, 4, "91% Cl 3s"], [25.1, 19.8, 2, "62% Cl 3s"], [25.1, 30.4, 2, "47% C 2s, 24% Cl 3s"], [42.3, 43.0, 6, "97% Hf 5p", "DFT's"], [74.6, 33.6, 2, "98% Hf 5s", "DFT's"], [279.7, 435.5, 8, "99% C 1s", "DFT's"]], "BEB_cross_section_Å²": {"10 eV": 0.12, "12 eV": 0.448, "15 eV": 3.47, "20 eV": 9.83, "30 eV": 18.3, "50 eV": 24.9, "70 eV": 26.0, "100 eV": 25.0, "200 eV": 19.4, "500 eV": 11.2, "1000 eV": 6.74}, "its_peak": {"eV": 70, "Å²": 26.0}, "BEB_rate_coefficient_for_Maxwellian_electrons_m³_per_s": {"kT = 2 eV": 5.1e-16, "kT = 3 eV": 4.7e-15, "kT = 5 eV": 3.4e-14, "kT = 10 eV": 1.8e-13}, "agreement": "Its first level, at 9.20 eV, is 2% above ωB97M-V's vertical ionisation energy. Its peak is 14% above that on Hartree–Fock's levels, and its rate at kT = 3 eV is 31% above theirs."}, "in_ωB97M-V": {"dipole_moment_D": 1.78, "mean_polarisability_Å³": 19.5}, "atoms_in_ωB97X-D3(BJ)_Å": "Hf 0.000 0.000 0.000; C -0.732 2.605 -1.345; C 0.410 1.581 -1.428; C 1.752 2.223 -1.047; C 0.480 0.948 -2.826; H -1.709 2.159 -1.600; H -0.815 3.054 -0.341; H -0.559 3.434 -2.058; H 1.727 2.670 -0.039; H 2.583 1.498 -1.076; H 2.006 3.035 -1.755; H 1.284 0.197 -2.901; H -0.468 0.460 -3.109; H 0.687 1.722 -3.589; Cl 1.781 -1.495 -0.214; Cl -2.055 -0.901 -0.646; Cl -0.066 1.057 2.081", "run_times": ["ωB97X-D3(BJ) relaxations of a neutral species, with its vibrations, and its single points in four functionals and with spin–orbit coupling, and its ions at that structure, its Hartree–Fock orbitals and its dipole in small fields, in PySCF (17 atoms): 1,419 s on 8 vCPUs (Intel Xeon).", "ωB97X-D3(BJ) single points of a neutral and its cation, with the neutral's Hartree–Fock orbitals and G0W0 levels, in PySCF (17 atoms): 180 s on 8 vCPUs (Intel Xeon)."]}